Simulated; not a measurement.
{"formula": "CsTlUCl6", "space_group": "P-31c", "property": "orbital make-up of the electronic states", "method": {"name": "r²SCAN+U (U = 1 eV on uranium), with Löwdin's projections of the states", "program": "dft", "known_error": "We haven't tested it with a U on an f shell, and without a U another choice of orbitals often changes a share by 10 to 60% of itself, and typically moves a centre by 0.1 eV, or by 0.3 for an early metal's d and 0.7 for a metal's p."}, "notes": ["The DFT code projects the states on free atoms' orbitals, made orthogonal by Löwdin's method, and our own script averages over energy, so counts and shares are approximate.", "A shell's centre is the mean energy of the middle 80% of its filled states, over all its element's atoms, and its marks are the means around their 10% and 90% points. Its count includes its share of the bonds, so a formally empty shell has one too.", "Energies are from the valence-band top, and states are counted down to −12 eV, or −17 for Cs 5p, Tl 6s, Tl 6p, U 6d and Cl 3p. A shell may have gaps between its marks, so its centre is a mean and needn't be a level. Weight in a distant band can pull a mark far out, and the centre too.", "The U lowers the filled states of the shell that it acts on and raises the empty ones, so these figures depend on its size.", "In reality the 5f states of U are much changed by spin–orbit coupling and by correlation, which are left out, so their figures are only a rough guide.", "The shares of the highest filled and the lowest empty state are means over any states that are degenerate with them. Those within 0.3 eV can differ, since a flatter band nearby can outweigh that state.", "The rest of the states lies in shells that aren't named, such as most elements' outer s, or in no orbital, as between the atoms. Most metals' empty p shells aren't projected on, so their neighbours' counts and shares take in part of that weight.", "The empty d shell of Cs isn't projected on, so the other atoms' shares take in part of that weight.", "The d shell of U is wide enough to take in part of the neighbours' states, so its weight in the filled states can be too high.", "These states are calculated without spin–orbit coupling, which would split Cs 5p and Tl 6p.", "The remaining notes are on the crystal's structure and ground state.", "The ground state's moments on uranium are the spins alone, without the orbital moments that spin–orbit coupling brings. The real moments on uranium, and their order, may be quite different, or they may vanish.", "In our tests on UO₂, CeO₂ and CeF₃, the gap in r²SCAN+U was about 1 to 3 eV too narrow (against the measured gaps in Chen and Kaltsoyannis, J. Phys. Chem. C 126, 11426, 2022; Lukens et al., Chemical Science, 2023; and Itoh et al., Journal of Luminescence, 2009).", "With spin–orbit coupling a gap in r²SCAN+U is usually too narrow, so it needn't be nearer the real one than the gap without.", "r²SCAN+U can choose the wrong magnetic order, or give one to a crystal that really has none."], "caution": "The crystal's structure or ground state is in some doubt; see the notes after the results.", "structure": {"cell": {"a": 8.242, "c": 11.183}, "sites": [["Cs", "2c", "1/3", "2/3", 0.25], ["Tl", "2b", 0, 0, 0], ["U", "2d", "2/3", "1/3", 0.25], ["Cl", "12i", 0.0799, 0.3965, 0.6145]], "relaxed_in": "r²SCAN+U (U = 1 eV on uranium)", "starting_structure": "a calculated one from the Alexandria database"}, "values": {"filled_shells": {"Cs 5p": {"electrons_per_atom": 6.0, "centre_eV": -7.23, "lower_mark_eV": -7.3, "upper_mark_eV": -7.2}, "Tl 6s": {"electrons_per_atom": 2.0, "centre_eV": -3.89, "lower_mark_eV": -4.9, "upper_mark_eV": -1.4}, "Tl 6p": {"electrons_per_atom": 0.6, "centre_eV": null, "lower_mark_eV": null, "upper_mark_eV": -2.1}, "U 6d": {"electrons_per_atom": 2.2, "centre_eV": null, "lower_mark_eV": null, "upper_mark_eV": -2.5}, "U 5f": {"electrons_per_atom": 2.7, "centre_eV": -0.79, "lower_mark_eV": -2.4, "upper_mark_eV": 0.0}, "Cl 3p": {"electrons_per_atom": 5.4, "centre_eV": -2.38, "lower_mark_eV": -3.5, "upper_mark_eV": -1.6}}, "shares_within_0.3_eV_of_the_valence_band_top_percent": {"U 5f": 84, "Cl 3p": 15, "the rest": 1}, "shares_within_0.3_eV_of_the_conduction_band_bottom_percent": {"U 5f": 86, "Cl 3p": 11, "Tl 6p": 1, "the rest": 2}, "shares_of_the_highest_filled_state_percent": {"U 5f": 79, "Cl 3p": 18, "Tl 6s": 1, "the rest": 1}, "shares_of_the_lowest_empty_state_percent": {"U 5f": 87, "Cl 3p": 8, "Tl 6p": 3, "the rest": 2}, "other_spins_edge_below_the_valence_band_top_eV": 1.11, "other_spins_edge_above_the_conduction_band_bottom_eV": 0.92, "top_and_bottom_have_opposite_spins": false}, "ground_state": {"method": "r²SCAN+U", "program": "dft", "energy_above_hull_meV_per_atom": 42, "magnetic_order": "ferromagnetic", "kind_of_order_is_decided_in_this_method": false}, "notes_on_the_results": {"notes": ["Part of Tl 6p lies far down, among the s bands, which pull its lower mark down to −14.5 eV, and can pull its centre too, which comes out at −4.98 eV, so neither is given as a value.", "Part of U 6d lies far down, among the s bands, which pull its lower mark down to −14.7 eV, and can pull its centre too, which comes out at −5.20 eV, so neither is given as a value.", "The highest energy at which Cs 5p holds most of the states is −7.16 eV, and the next band begins 2.20 eV above that.", "The remaining notes are on the crystal's structure and ground state.", "The magnetic order is undecided, since the lowest states are too close to rank with confidence. The spins lie 7.3 Å or more apart and hardly couple, so they would be paramagnetic at all but the lowest temperatures.", "The gap depends on the order: in r²SCAN+U and on the same k-points, another state, with opposed spins and no net moment, has a gap that is 0.06 eV wider.", "The electrons with a U may settle in several states, and this is the lowest that a search found in this cell."]}, "run_times": {"this_property": ["r²SCAN+U single point with density of states (18 atoms, 48 k-points, 320-point k-mesh for the density of states, spin-polarised): 54 s on 16 vCPUs (Intel Xeon)."]}}